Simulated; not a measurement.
{"formula": "Sr2TeS", "space_group": "P6_3/mmc", "property": "relaxed structure and formation energy", "method": {"name": "r²SCAN+rVV10", "program": "dft"}, "notes": ["A learned potential took the relaxation's first steps, and DFT finished it. No distortion of lower symmetry was looked for, except any that an order of spins or orbitals brings, so the crystal may be unstable against one.", "The values with spin–orbit coupling rest on a further run, with no atom moved. All the others leave it out.", "The hull is built from a list of measured and predicted phases of these elements, in the same method. Most of those were relaxed by a learned potential and then loosely by DFT, which in a few left the potential's cell as it was.", "The formation energy is relative to fcc Sr (ferromagnetic in r²SCAN+rVV10, unlike the real metal; the moments lower that metal by about 8 meV per Sr atom), trigonal Te and orthorhombic S₈.", "Our list of phases has no other structure of this formula, so none was compared.", "The gap in r²SCAN+rVV10 is typically 20 to 30% too narrow, by our tests.", "With spin–orbit coupling a gap in r²SCAN+rVV10 is usually too narrow, so it needn't be nearer the real one than the gap without."], "structure": {"cell": {"a": 4.447, "c": 14.952}, "sites": [["Sr", "4f", "1/3", "2/3", 0.6119], ["Te", "2c", "1/3", "2/3", 0.25], ["S", "2a", 0, 0, 0]], "relaxed_in": "r²SCAN+rVV10", "before_relaxation": {"source": "a calculated one from the Alexandria database", "space_group": "P6_3/mmc", "cell": {"a": 4.482, "c": 15.085}, "sites": [["Sr", "4f", "1/3", "2/3", 0.6119], ["Te", "2c", "1/3", "2/3", 0.25], ["S", "2a", 0, 0, 0]]}}, "values": {"formation_energy_eV_per_atom": -2.202, "energy_above_hull_meV_per_atom": 63, "cohesive_energy_eV_per_atom": 4.57, "band_gap_eV": 1.95, "gap_is_direct": false, "least_direct_gap_eV": 2.6, "density_g_per_cm3": 4.34, "volume_Å3_per_atom": 32.0, "magnetic_order": "none", "formation_energy_with_spin_orbit_eV_per_atom": -2.197, "band_gap_with_spin_orbit_eV": 1.71, "least_direct_gap_with_spin_orbit_eV": 2.53, "dimensions_of_bonding": 3, "is_polar": false, "nearest_neighbours_Å": {"Sr–S": 3.06, "Sr–Te": 3.29}, "neighbours": {"Sr": "3 S at 3.06 Å and 3 Te at 3.29 Å [SrS₃Te₃ octahedron, angles 85 to 93°]", "Te": "6 Sr at 3.29 Å", "S": "6 Sr at 3.06 Å"}, "lowest_mixture_of_other_formulas": [{"formula": "SrS", "space_group": "Fm-3m", "share_of_atoms": 0.5, "formation_energy_eV_per_atom": -2.489, "structure_is_from": "the Materials Project"}, {"formula": "SrTe", "space_group": "Fm-3m", "share_of_atoms": 0.5, "formation_energy_eV_per_atom": -2.04, "structure_is_from": "the Materials Project"}], "energy_above_that_mixture_meV_per_atom": 63}, "notes_on_the_results": {"notes": ["Through its 3 Te and 3 S, Sr shares a face with 1 Sr, edges with 9 Sr, and corners with 9 Sr (Sr–Te/S–Sr 134 to 180°).", "No moments survive from a start with parallel spins.", "The band gap is indirect, from Γ to M. The least direct gap lies at M."], "on_the_method": {"known_error": "On compounds with a large volume per atom in our tests, it missed measured formation enthalpies by 0.06 eV per atom and volumes by 1.7% on average. Its competing phases and elements may have used any of our builds. Put on one zero, their energies agreed within 0.13 meV per atom in nine of ten, but about one magnetic run in fifty ended in another state."}}, "run_times": {"relaxation_and_ground_state": ["The learned potential PET-MAD, first guess at the structure, which DFT may not use (8 atoms): 10 s on 4 vCPUs (AMD EPYC).", "r²SCAN+rVV10 single point, 3 runs (8 atoms): from 7 s (50 k-points) to 11 s (243 k-points) on 4 vCPUs (AMD EPYC), summing to 27 s.", "r²SCAN+rVV10 relaxation (8 atoms, 50 k-points, 5 steps): 11 s on 4 vCPUs (AMD EPYC).", "r²SCAN+rVV10 single point with band energies, 2 runs (8 atoms, 50 k-points): 9 s (bands at 19 k-points) and 16 s (bands at 45 k-points) on 4 vCPUs (AMD EPYC).", "r²SCAN+rVV10+SOC single point with band energies, 2 runs (8 atoms, 50 k-points): 6 s (bands at 9 k-points) and 7 s (with a search for the band edges over many further k-points) on 16 vCPUs (AMD EPYC).", "Together these used 8.3 vCPU-minutes."]}}